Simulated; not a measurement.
{"formula": "Ti2TaNb", "space_group": "P4/mmm", "property": "optical response and colour of a metal", "method": {"name": "r²SCAN", "program": "dft", "known_error": "In our tests on 21 metals, its reflectance near 633 nm missed the measured one by 4 percentage points in the median, but by 19 to 28 in copper, TiN and AuAl₂, and in an earlier test by 38 in VN."}, "notes": ["The spectrum is that of independent particles, without local fields or spin–orbit coupling. The free electrons' damping isn't calculated, but taken as 0.1 eV. The transitions between bands are smeared by 0.1 eV, and their lifetimes, which would smooth peaks and dips, are left out.", "A reflectance is a flat surface's at normal incidence, and the colour is that of its mirror reflection in daylight. They and ε are means over polarisations. The film is free-standing and has that mean ε, and the sunlight is AM1.5G. The sphere is far smaller than the wavelength, and a value for a range is a mean over photon energy. The dip is the lowest clear local minimum from 390 to 750 nm, and its place is only rough.", "These are the figures of the magnetic order that is given, and can change much with that order. The plasma energy and colour can be far off if the moments are false.", "The lowest plasmon is taken as the first energy at which ε₁ rises through zero with an ε₂ under 2, or under 5 if that zero is sharp. The strongest peak of energy loss can lie far higher. Over 8 eV ε₁ often grazes zero, so the plasmon can be many eV wide, and another zero could have counted. Its energy hasn't been tested against measurement.", "The remaining notes are on the crystal's structure and ground state.", "r²SCAN can give a metal moments that are too large, or that the real one lacks, and can choose the wrong order."], "caution": "The crystal's structure or ground state is in some doubt; see the notes after the results.", "structure": {"cell": {"a": 3.274, "c": 6.605}, "sites": [["Ti", "2g", 0, 0, 0.2513], ["Ta", "1c", 0.5, 0.5, 0], ["Nb", "1d", 0.5, 0.5, 0.5]], "relaxed_in": "r²SCAN", "starting_structure": "a calculated one from the Alexandria database"}, "values": {"unscreened_plasma_energy_of_free_electrons_eV": 5.29, "least_unscreened_plasma_energy_over_polarisations_eV": 5.22, "polarisation_of_plasmon_and_onset": "none, as they are those of the mean ε", "lowest_plasmon_eV": 10.56, "interband_onset_eV": null, "reflectance_percent": {"450 nm": 49, "550 nm": 43, "633 nm": 52, "650 nm": 54}, "permittivity_at_633_nm": {"ε1": -3.2, "ε2": 12}, "dip_in_reflectance": {"wavelength_nm": 510, "reflectance_percent": 42}, "interband_ε2": {"0.5 eV": 81, "0.75 eV": 61, "1 eV": 59, "1.25 eV": 29, "1.5 eV": 17, "2 eV": 12, "3 eV": 18, "5 eV": 15}, "plasmonic_quality_−ε1/ε2_at_633_nm": 0.26, "colour_CIELAB": {"L*": 73, "a*": 8, "b*": -3, "C*": 9}, "sunlight_absorbed_by_an_opaque_piece_percent": 37, "daylight_through_a_10_nm_film_percent": 34, "width_of_hyperbolic_range_eV": 0.0, "absorption_of_a_small_sphere_in_water_um2_per_um3": {"400 to 700 nm": 16, "700 to 1350 nm": 4.6}, "mean_interband_ε2_from_800_to_2500_nm": 47}, "ground_state": {"method": "r²SCAN", "program": "dft", "energy_above_hull_meV_per_atom": 98, "magnetic_order": "antiferromagnetic"}, "notes_on_the_results": {"notes": ["The free electrons' plasma energy is 5.29 eV (5.3 across c and 5.2 along c). The mean ε₁ first rises through zero at 2.15 eV, but with an ε₂ of 12 that is too damped to count as a plasmon. The lowest zero that is sharp, or has little loss, is the plasmon at 10.56 eV.", "Up to 8 eV, the mean ε₂ of the transitions between bands has local peaks of 19 at 2.8 eV and 18 at 4.4 eV. It is already over 1 at 0.3 eV, the lowest energy that is looked at, so no onset is given. A clear window, in which it stays under 1 just above the plasmon, is looked for only where the plasmon lies under 5 eV.", "Between 0.5 and 5 eV, a small sphere of it in water absorbs with its most prominent peak at 2.09 eV, where its cross-section for each volume is 18 μm² per μm³ and ε is −1.2 + 12i for the polarisation that absorbs most. By 5 eV that cross-section has risen further, to 33. The sphere's plasmon needs ε₁ near −3.5 and a small ε₂.", "The remaining notes are on the crystal's structure and ground state.", "Another structure of this formula, one from OQMD in space group F-43m, lies 54 meV per atom below the crystal."]}, "run_times": {"this_property": ["r²SCAN single point with independent-particle optics (8 atoms, 640 k-points, 320-point k-mesh for the optics, 139 bands, k·p interpolation between the k-points, spin-polarised): 3.3 min on 4 vCPUs (Intel Xeon)."]}}